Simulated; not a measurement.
{"formula": "BaZnFe6O11", "space_group": "R-3m", "property": "Bader charges", "method": {"name": "r²SCAN+U (U = 2.5 eV on Fe), with Bader's analysis of the density", "program": "our DFT code", "known_error": "In our tests on over 100 crystals, our DFT code's and VASP's mean charges of an element differed by 0.01 e in the median, and by about 0.3 e at most, in perchlorates, where our DFT code's match a calculation with all the electrons."}, "notes": ["Sites are numbered by element in the order of the structure's list, and are given only where an element's atoms differ by 0.05 e or more.", "A Bader charge is not an oxidation state: in a salt it's usually smaller, and in an alloy it also counts how the atoms share the space.", "Our own script averages the atoms' charges, and gives any maximum of the density on a bond between two like atoms of a non-metal or metalloid to those atoms.", "The remaining notes are on the crystal's structure and ground state.", "In our tests on oxides, the gap in r²SCAN with a U missed measured ones by 0.5 eV on average, and was about as often too wide as too narrow.", "r²SCAN+U can choose the wrong magnetic order, or give one to a crystal that really has none."], "structure": {"cell": {"a": 5.887, "c": 43.657}, "sites": [["Ba", "6c", 0, 0, 0.2008], ["Zn", "6c", 0, 0, 0.3477], ["Fe", "3a", 0, 0, 0], ["Fe", "3b", 0, 0, 0.5], ["Fe", "6c", 0, 0, 0.124], ["Fe", "6c", 0, 0, 0.4339], ["Fe", "18h", 0.1639, 0.8361, 0.7232], ["O", "6c", 0, 0, 0.0814], ["O", "6c", 0, 0, 0.302], ["O", "18h", 0.153, 0.847, 0.0293], ["O", "18h", 0.158, 0.842, 0.5287], ["O", "18h", 0.1631, 0.8369, 0.2513]], "relaxed_in": "r²SCAN+U (U = 2.5 eV on Fe)", "starting_structure": "a calculated one from the Materials Project"}, "values": {"mean_charges_e": {"Ba": 1.6, "Zn": 1.35, "Fe": 1.88, "O": -1.3}, "charges_of_unlike_sites_e": {"Fe1": 1.93, "Fe2": 1.92, "Fe3": 1.76, "Fe4": 1.88, "Fe5": 1.92}, "mean_basin_volumes_Å3": {"Ba": 22.6, "Zn": 10.6, "Fe": 7.8, "O": 12.6}}, "ground_state": {"method": "r²SCAN+U", "program": "our DFT code", "energy_above_hull_meV_per_atom": 10, "magnetic_order": "ferrimagnetic"}, "notes_on_the_results": {"notes": ["The remaining notes are on the crystal's structure and ground state.", "The crystal's relaxation began in space group Cm with 38 atoms in the primitive cell, and ended within 0.03 Å of the higher symmetry of space group R-3m."]}, "run_times": {"this_property": ["Our DFT code, r²SCAN+U single point with Bader charges (38 atoms, 96 k-points, spin-polarised): 2.9 min on 16 vCPUs (AMD EPYC)."]}}